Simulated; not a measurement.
{"step": "Ru(Me-amd)* → Ru* + Me-amd*", "abbreviations": {"Me-amd": "N,N'-dimethylacetamidinate, C4H9N2"}, "face": "RuAl(110)", "about": "Part of a network of reactions for the thermal atomic layer deposition of RuAl on itself. The slab was cut from the crystal at rev-vdW-DF2's lattice (a = 2.993 Å), and is 6.3 Å thick, with its lowest 50% of atoms held and Al and Ru outermost. In rev-vdW-DF2 its surface energy is 42% above that of the lowest face that was tried, (100), at chemical potentials midway between those of the film's equilibria with its two neighbouring solids. In rev-vdW-DF2's tests of this slab with Cl, CO and an adatom, a finer k-mesh than the energies' moved an energy of adsorption by up to 0.007 eV (0.4%), a wider cell (where the site was the same) by 0.01 eV (0.6%), and more held layers by 0.05 eV (2.7%), where the percentages are of those energies' mean size. The clean slab has no moment in rev-vdW-DF2, but r²SCAN+rVV10 has a magnetic state that is 1 meV an atom lower, which isn't used.", "method": "Plane-wave PAW DFT in our DFT code. rev-vdW-DF2 made the structures and vibrations, from starts that learned potentials proposed, and r²SCAN+rVV10, optB88-vdW and RPBE are single points on those structures. optB88-vdW is close kin to rev-vdW-DF2, so their agreement shows little, and RPBE has no dispersion, so it binds large fragments too weakly. A star marks what is adsorbed. Each fragment is alone in its cell on a clean face, where a film that grows is crowded and rough. Energies are electronic, with no zero-point energy unless they say so. The slab is Al32Ru32, with its lowest 32 atoms held, in a cell of 1.01 nm² by 25 Å, with a dipole correction. Its k-mesh is 2×2 shifted for structures and 3×3 for energies, which are extrapolated from a Gaussian smearing of 0.2 eV. Each energy had a search for lower electronic states. rev-vdW-DF2's also tested for a magnet, and the other methods have spin only where it found one. Wavenumbers are with the slab held still, so by the reduced mass the stretch of a bond to one of its atoms is too low, by up to about half where that atom is much the lighter. Reactants and products are each at their lowest found, and apart, from runs that aren't among those timed here. Atoms count as bonded within 1.22 times the sum of their covalent radii plus 0.1 Å, and hollows of different stacking aren't told apart.", "search": "The learned potential PET-MAD began 32 scans, and refined the lowest, which it also tried at 24 other places. Another learned potential climbed from 32 copies of the lowest tops. DFT tried 3 of the lowest paths, and a lower one may exist. Moves between sites and conformers are taken to be faster than the step. One calculator jumped between all these structures, which is the likely cause of any warning on its trajectory's energy.", "known_errors": ["Against 15 barriers of small molecules on Ru, Rh, Ir and NiAl, derived from measurements (three are those of functionals that match molecular beams, one of them RPBE), the mean absolute error was 0.41 eV (46% of the mean size) in rev-vdW-DF2, 0.50 (55%) in r²SCAN+rVV10, 0.35 (39%) in optB88-vdW and 0.16 (18%) in RPBE. On average rev-vdW-DF2 put the 7 from the gas 0.56 eV (77%) too low, the 5 splittings on the surface 0.29 eV (31%) too low and the 3 recombinations 0.28 eV (22%) too high. In rev-vdW-DF2, 29 differences between them of over 0.2 eV (0.87 on average) were 58% off, and 86% had the right sign. So rev-vdW-DF2 missed our pass mark (0.2 eV and 25%, with differences under 50% off and 85% right in sign). RPBE met it. Trends between faces are barely tested. No measured case had a halogen, a precursor or a large ligand, or was on Mo or a silicide.", "In all 26 whole reactions that were checked against tabulated enthalpies (of metal halides, carbonyls and RuO₄), all four methods put the way from the gaseous precursor to the film too far uphill, by a mean 1.6 to 1.9 eV a molecule (47% to 57% of the mean size). Their spread doesn't show this error, and how it's shared among the steps is unknown.", "A random 162 steps were searched again on PET-MAD alone, about three times as hard and from another seed. In rev-vdW-DF2 its top was over 0.1 eV lower (about 14% of a typical barrier) in 24, and that much higher in 11. Only 10 of the lower ones were converged saddles that lead to the products, and those were at most 0.5 eV lower.", "As a test of the program alone, VASP made r²SCAN+rVV10 single points on the same structures for 1099 steps of smaller fragments without spin. Its barriers differed from our DFT code's by a mean 0.004 eV (0.6% of their mean size), and by at most 0.03."], "outcome": "The top is a saddle that was converged on DFT's forces, with a negative curvature along its mode. DFT relaxations from its two sides gave the structures before and after it. Those could stop at 0.05 eV/Å, so either may be a shelf and no true minimum.", "top_above_the_reactants_eV": {"rev-vdW-DF2": 0.67, "r²SCAN+rVV10": 0.74, "optB88-vdW": 0.65, "RPBE": 1.16, "range": "0.51 eV, 63% of their mean size (0.09 eV without RPBE)"}, "reaction_energy_eV": {"rev-vdW-DF2": 0.15, "r²SCAN+rVV10": 0.24, "optB88-vdW": 0.16, "RPBE": 0.57, "range": "0.42 eV, 150% of their mean size (0.09 eV without RPBE)", "signs": "agree"}, "rates": {"about": "By transition-state theory, at kT/h over the highest in free energy of the top and the two sides, with no tunnelling, diffusion or count of equivalent paths. Where two fragments meet, a constant is per site, and is to be multiplied by both coverages. The adsorbate's atoms vibrate harmonically on a rigid slab, with imaginary modes and those under 50 cm⁻¹ raised to that, which understates the entropy of what is loosely bound.", "°C": [200, 300, 400], "forward": {"rev-vdW-DF2_zero_point_change_to_the_top_eV": 0.0, "rev-vdW-DF2_prefactor_over_the_top_at_300_°C_per_s": "1.9e+11", "log10_rate_constant_per_s": {"rev-vdW-DF2": [4.2, 5.4, 6.3], "r²SCAN+rVV10": [3.5, 4.8, 5.8], "optB88-vdW": [4.5, 5.6, 6.5], "RPBE": [-1.0, 1.1, 2.6], "range": [5.5, 4.5, 3.9], "range_without_RPBE": [1.0, 0.8, 0.7]}}, "backward": {"rev-vdW-DF2_zero_point_change_to_the_top_eV": -0.02, "rev-vdW-DF2_prefactor_over_the_top_at_300_°C_per_s": "1.8e+12", "log10_rate_constant_per_s": {"rev-vdW-DF2": [6.9, 7.9, 8.5], "r²SCAN+rVV10": [7.1, 8.0, 8.7], "optB88-vdW": [7.3, 8.2, 8.8], "RPBE": [6.3, 7.3, 8.1], "range": [1.0, 0.9, 0.7], "range_without_RPBE": [0.4, 0.3, 0.3]}}}, "in_rev-vdW-DF2": {"apart": {"Ru(Me-amd)*": "Ru to 2 Al and 2 Ru", "Ru*": "Ru to 2 Al and 2 Ru", "Me-amd*": "N to 1 Ru (×2)"}, "along_the_path": {"before": {"eV_against_the_top_on_the_structures_mesh": -0.18, "parting_Ru1–N6_Å": 2.11, "bonded": "Ru to 2 Al and 2 Ru; N to 1 Al; N to 1 Ru"}, "top": {"eV_against_the_top_on_the_structures_mesh": 0.0, "parting_Ru1–N6_Å": 2.63, "bonded": "Ru to 2 Al and 2 Ru; N to 1 Al; N to 1 Ru"}, "after": {"eV_against_the_top_on_the_structures_mesh": -0.38, "parting_Ru1–N6_Å": 3.61, "bonded": "Ru to 2 Al and 2 Ru; N to 1 Al and 1 Ru; N to 1 Ru"}}, "at_the_top": {"bonds_to_the_slab_Å": {"Ru1–Ru(s)": [2.31, 2.35], "Ru1–Al(s)": [2.58, 2.63], "N6–Al(s)": [2.05], "N12–Ru(s)": [2.12]}, "own_bonds_Å": {"C2–N6": 1.47, "N6–C7": 1.36, "C7–C8": 1.51, "C7–N12": 1.33, "N12–C13": 1.47}, "bader_charge_e": -1.26, "bader_charges_e": {"Ru1": -0.61, "C2": 0.3, "N6": -1.27, "C7": 0.98, "C8": 0.02, "N12": -1.09, "C13": 0.31}, "work_function_eV": {"clean": 4.91, "with_it": 3.58}, "d_band_centre_of_the_bonded_atoms_when_clean_eV": -0.83, "largest_move_of_a_slab_atom_Å": 0.32, "wavenumbers_cm-1": "95i 58 84 95 100 114 140 160 182 207 215 241 260 313 370 453 517 549 606 795 940 999 1016 1068 1081 1087 1110 1128 1322 1349 1360 1397 1404 1407 1421 1428 1444 1458 1479 2818 2885 2914 2942 2945 2947 2978 3008 3077", "structure_Å": "Ru1 0.00 0.00 1.58; C2 -2.63 0.00 3.08; H3 -2.03 -0.12 4.00; H4 -3.70 0.02 3.36; H5 -2.47 -0.91 2.46; N6 -2.24 1.17 2.29; C7 -2.28 2.39 2.91; C8 -2.42 2.43 4.41; H9 -3.23 1.76 4.73; H10 -2.65 3.43 4.78; H11 -1.50 2.08 4.91; N12 -2.21 3.49 2.17; C13 -1.97 4.76 2.88; H14 -1.35 4.64 3.78; H15 -2.92 5.26 3.14; H16 -1.43 5.44 2.19; Al(s) -1.87 1.21 0.28; Al(s) 1.79 -1.28 0.14; Ru(s) -0.91 -1.37 -0.10; Ru(s) 0.92 1.29 -0.11; Ru(s) -2.58 3.64 0.09"}}, "run_times": ["a search for a fragment's poses with the learned potential PET-MAD (80 atoms): 648 s on 16 vCPUs (AMD EPYC).", "a search for a step's saddles with the learned potential PET-MAD (80 atoms): 2,091 s on 16 vCPUs (Intel Xeon).", "rev-vdW-DF2 search for a saddle and its ends in our DFT code, with the learned potential PET-MAD choosing the steps, 2 runs (80 atoms): 727 to 732 s each on 16 vCPUs (Intel Xeon).", "rev-vdW-DF2 relaxation of a slab in our DFT code (64 atoms): 22 s on 16 vCPUs (AMD EPYC).", "rev-vdW-DF2 single point on a slab in our DFT code, with a search for lower electronic states, 3 runs (64 to 80 atoms): 15 to 615 s each on 16 vCPUs (AMD EPYC, Intel Xeon).", "r²SCAN+rVV10 single point on a slab in our DFT code, with a search for lower electronic states, 2 runs (64 to 80 atoms): 108 to 202 s each on 16 vCPUs (AMD EPYC, Intel Xeon).", "optB88-vdW single point on a slab in our DFT code, with a search for lower electronic states, 2 runs (64 to 80 atoms): 29 to 66 s each on 16 vCPUs (AMD EPYC, Intel Xeon).", "RPBE single point on a slab in our DFT code, with a search for lower electronic states, 2 runs (64 to 80 atoms): 24 to 54 s each on 16 vCPUs (AMD EPYC).", "searches for saddles and their ends with a learned potential, and not DFT (80 atoms): 16 s on one shared H100.", "rev-vdW-DF2 force constants of an adsorbate by finite differences in our DFT code, 3 runs (80 atoms): 390 to 903 s each on 16 vCPUs (AMD EPYC, Intel Xeon)."]}